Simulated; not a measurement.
{"formula": "SrRh2Ge2", "space_group": "I4/mmm", "property": "Raman spectrum", "method": {"name": "harmonic modes at Γ, from force constants by perturbation theory in r²SCAN", "program": "The DFT code, with our own scripts for the modes and their symmetries", "known_error": "In our tests on 8 metals, half of 23 measured Raman lines were met within 2.1%, but three were 13 to 15% off."}, "notes": ["Only a few kinds of bond are examined in naming a mode's motion, so it may also stretch others.", "The lines' areas aren't calculated.", "The k-points can move a metal's low modes far: in our tests a denser mesh raised one by half in one metal, and made a large imaginary one real in another."], "caution": "Some of these results are doubtful; see the notes after them.", "structure": {"cell": {"a": 4.19, "c": 10.864}, "sites": [["Sr", "2a", 0, 0, 0], ["Rh", "4d", 0, 0.5, 0.25], ["Ge", "4e", 0, 0, 0.3664]], "relaxed_in": "r²SCAN", "starting_structure": "a calculated one from the Materials Project"}, "values": {"lines_allowed_by_symmetry": 4, "strongest_line_cm-1": null, "strongest_line_percent_of_area": null, "strongest_line_efficiency_1e-9_per_cm_per_sr": null, "total_efficiency_1e-9_per_cm_per_sr": null, "lines": [{"frequency_cm-1": 146, "symmetry": "Eg", "kinetic_energy_and_motion": "Ge 59%, Rh 41%"}, {"frequency_cm-1": 155, "symmetry": "B1g", "kinetic_energy_and_motion": "Rh 100%"}, {"frequency_cm-1": 222, "symmetry": "A1g", "kinetic_energy_and_motion": "Ge 100%"}, {"frequency_cm-1": 258, "symmetry": "Eg", "kinetic_energy_and_motion": "Rh 59%, Ge 41%; stretches Rh–Ge"}], "optical_modes_by_where_symmetry_allows_them": {"Raman": "A1g + B1g + 2Eg", "infrared": "2A2u + 2Eu"}}, "ground_state": {"method": "r²SCAN", "program": "dft", "energy_above_hull_meV_per_atom": 0, "magnetic_order": "none"}, "notes_on_the_results": {"notes": ["In r²SCAN the crystal has no gap, so any laser would be in resonance.", "A separate calculation of its harmonic spectrum, by frozen waves, found no imaginary mode at its own wavevectors."]}, "run_times": {"this_property": ["r²SCAN DFPT Γ-point phonons with their ground state (5 atoms, 864 k-points): 1.9 min on 16 vCPUs (AMD EPYC)."]}}